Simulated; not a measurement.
{"formula": "CaLaPd2P2", "space_group": "P-3m1", "property": "orbital make-up of the electronic states", "method": {"name": "r²SCAN, with Löwdin's projections of the states", "program": "our DFT code", "known_error": "In our tests on 61 crystals, our DFT code and VASP agreed within 0.05 eV on a centre and 1 point on a share nine times in ten, but another choice of orbitals often changes a share by 10 to 60% of itself, and typically moves a centre by 0.1 eV, or by 0.3 for an early metal's d and 0.7 for a metal's p."}, "notes": ["Our DFT code projects the states on free atoms' orbitals, made orthogonal by Löwdin's method, and our own script averages over energy, so counts and shares are approximate.", "A shell's centre is the mean energy of the middle 80% of its filled states, over all its element's atoms, and its marks are the means around their 10% and 90% points. Its count includes its share of the bonds, so a formally empty shell has one too.", "Energies are from the Fermi level, and states are counted down to −12 eV, or −17 for La 5d and P 3p. A shell may have gaps between its marks, so its centre is a mean and needn't be a level. Weight in a distant band can pull a mark far out, and the centre too.", "Densities of states are of both spins, and are converged to about 5%, except beside narrow peaks and in dips. Those at the Fermi level are averaged over about 0.1 eV, so beside a steep edge they take in its tail.", "The rest of the states lies in shells that aren't named, such as most elements' outer s, or in no orbital, as between the atoms. Most metals' empty p shells aren't projected on, so their neighbours' counts and shares take in part of that weight.", "The empty d shell of Ca is projected on for the shares, and not for the counts.", "The d shells of Ca and La are wide enough to take in part of the neighbours' states, so their weight in the filled states and at the Fermi level can be too high.", "The f shell of La is empty in the free atom, so its count is mixed in from other states, and its weight in the filled states and at the Fermi level depends much on the projection."], "structure": {"cell": {"a": 4.176, "c": 8.125}, "sites": [["Ca", "1a", 0, 0, 0], ["La", "1b", 0, 0, 0.5], ["Pd", "2d", "1/3", "2/3", 0.2403], ["P", "2d", "1/3", "2/3", 0.7488]], "relaxed_in": "r²SCAN", "starting_structure": "a calculated one from the Alexandria database"}, "values": {"filled_shells": {"La 5d": {"electrons_per_atom": 2.0, "centre_eV": null, "lower_mark_eV": null, "upper_mark_eV": -0.7}, "La 4f": {"electrons_per_atom": 0.2, "centre_eV": -1.86, "lower_mark_eV": -5.1, "upper_mark_eV": -0.4}, "Pd 4d": {"electrons_per_atom": 9.3, "centre_eV": -3.29, "lower_mark_eV": -4.9, "upper_mark_eV": -1.4}, "P 3p": {"electrons_per_atom": 4.1, "centre_eV": -2.99, "lower_mark_eV": -5.1, "upper_mark_eV": -0.7}}, "states_at_the_fermi_level_per_eV_per_atom": 0.22, "mean_states_per_eV_per_atom_in_ranges_from_the_fermi_level": {"−1.5 to 0 eV": 0.66, "−0.3 to 0 eV": 0.24, "0 to 0.3 eV": 0.21, "0 to 1.5 eV": 0.28}, "shares_at_the_fermi_level_percent": {"P 3p": 38, "Pd 4d": 28, "La 5d": 14, "Ca 3d": 8, "La 4f": 3, "the rest": 9}, "states_at_the_fermi_level_per_eV_per_atom_of_its_element": {"Ca 3d": 0.1, "La 5d": 0.19, "La 4f": 0.04, "Pd 4d": 0.19, "P 3p": 0.25}}, "ground_state": {"method": "r²SCAN", "program": "our DFT code", "energy_above_hull_meV_per_atom": 0, "magnetic_order": "none"}, "notes_on_the_results": {"notes": ["Part of La 5d lies far down, among the s bands, which pull its lower mark down to −8.4 eV, and can pull its centre too, which comes out at −2.87 eV, so neither is given as a value.", "Within 1.5 eV of the Fermi level the density of states, per eV and atom and averaged over about 0.1 eV, is highest (1.07) at −0.80 eV. It stays above half of that from −2.18 to −0.48 eV, which reaches beyond those 1.5 eV. Within 1.5 eV of the Fermi level it is lowest (0.19) at +0.35 eV."]}, "run_times": {"this_property": ["Our DFT code, r²SCAN single point with density of states, 2 runs (6 atoms, 500 k-points, 2,592-point k-mesh for the density of states): 10 to 12 s each on 16 vCPUs (AMD EPYC).", "Of these, the runs added for the analysis of the shells (methods run: r²SCAN) used 3.2 vCPU-minutes.", "Of these, the runs added for the analysis of the Fermi level (methods run: r²SCAN) used 2.7 vCPU-minutes.", "A calculation may also rest on runs that weren't added for it."]}}